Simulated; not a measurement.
{"formula": "Sr2Pd5Sn4", "space_group": "Fmmm", "property": "optical response and colour of a metal", "method": {"name": "r²SCAN", "program": "dft", "known_error": "In our tests on 21 metals, its reflectance near 633 nm missed the measured one by 4 percentage points in the median, but by 19 to 28 in copper, TiN and AuAl₂, and in an earlier test by 38 in VN."}, "notes": ["The spectrum is that of independent particles, without local fields or spin–orbit coupling. The free electrons' damping isn't calculated, but taken as 0.1 eV. The transitions between bands are smeared by 0.1 eV, and their lifetimes, which would smooth peaks and dips, are left out.", "A reflectance is a flat surface's at normal incidence, and the colour is that of its mirror reflection in daylight. They and ε are means over polarisations. The film is free-standing and has that mean ε, and the sunlight is AM1.5G. The sphere is far smaller than the wavelength, and a value for a range is a mean over photon energy.", "The lowest plasmon is taken as the first energy at which ε₁ rises through zero with an ε₂ under 2, or under 5 if that zero is sharp. The strongest peak of energy loss can lie far higher. Over 8 eV ε₁ often grazes zero, so the plasmon can be many eV wide, and another zero could have counted. Its energy hasn't been tested against measurement."], "structure": {"cell": {"a": 6.087, "b": 10.514, "c": 15.952}, "sites": [["Sr", "8i", 0, 0, 0.3638], ["Pd", "4a", 0, 0, 0], ["Pd", "8e", 0.25, 0.25, 0], ["Pd", "8f", 0.25, 0.25, 0.25], ["Sn", "16m", 0, 0.1591, 0.128]], "relaxed_in": "r²SCAN", "starting_structure": "a calculated one from the Alexandria database"}, "values": {"unscreened_plasma_energy_of_free_electrons_eV": 3.44, "least_unscreened_plasma_energy_over_polarisations_eV": 2.97, "polarisation_of_plasmon_and_onset": "along c", "lowest_plasmon_eV": 11.63, "interband_onset_eV": null, "reflectance_percent": {"450 nm": 41, "550 nm": 44, "633 nm": 51, "650 nm": 52}, "permittivity_at_633_nm": {"ε1": -2.6, "ε2": 11}, "interband_ε2": {"0.5 eV": 66, "0.75 eV": 48, "1 eV": 33, "1.25 eV": 22, "1.5 eV": 13, "2 eV": 10, "3 eV": 9.1, "5 eV": 6.0}, "plasmonic_quality_−ε1/ε2_at_633_nm": 0.24, "colour_CIELAB": {"L*": 73, "a*": 3, "b*": 4, "C*": 5}, "sunlight_absorbed_by_an_opaque_piece_percent": 44, "daylight_through_a_10_nm_film_percent": 40, "width_of_hyperbolic_range_eV": 0.0, "absorption_of_a_small_sphere_in_water_um2_per_um3": {"400 to 700 nm": 23, "700 to 1350 nm": 7.7}, "mean_interband_ε2_from_800_to_2500_nm": 35}, "ground_state": {"method": "r²SCAN", "program": "dft", "energy_above_hull_meV_per_atom": 69, "magnetic_order": "none"}, "notes_on_the_results": {"notes": ["The free electrons' plasma energy is 3.44 eV (3.0 along a, 3.3 along b and 4.0 along c). The plasmon is given for light polarised along c, where the crystal conducts best. With the transitions between bands, the lowest plasmon lies at 11.63 eV, where that polarisation's ε₁ rises through zero and ε₂, with the free electrons' part, is 1.1.", "For light polarised along c, the ε₂ of the transitions between bands is already over 1 at 0.3 eV, the lowest energy that is looked at, so no onset is given. A clear window, in which it stays under 1 just above the plasmon, is looked for only where the plasmon lies under 5 eV.", "At 633 nm, by axis, ε is 2.1 + 12i along a, −1.9 + 10i along b and −8.0 + 10i along c. Depending on the polarisation, it reflects 42% along a, 47% along b and 63% along c, a contrast of 21 points.", "The absorption of a small sphere of it in water has no strong, clear peak between 0.5 and 5 eV, but rises to 64 μm² per μm³ by 5 eV. The sphere's plasmon needs ε₁ near −3.5 and a small ε₂.", "From 1.58 eV to 5.61 eV, ε₁ is negative for one polarisation and positive for another, and that is the widest of several such stretches. But to count as hyperbolic it has to be larger in size than ε₂ in both, and no such range is 0.05 eV wide. Within that stretch it comes nearest at 3.84 eV, where ε is 0.52 + 7.1i along a, 2.3 + 6.7i along b and −2.9 + 5.3i along c."]}, "run_times": {"this_property": ["r²SCAN single point with independent-particle optics (11 atoms, 245 k-points, 192 bands, k·p interpolation between the k-points): 3.9 min on 4 vCPUs (Intel Xeon)."]}}